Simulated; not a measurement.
{"formula": "RuNbO4", "space_group": "I4_1md", "property": "vacancy", "of": {"defect": "Nb vacancy", "charge": 0}, "method": {"name": "r²SCAN supercell, relaxed in a fixed cell", "program": "dft", "known_error": "In 25 pure metals the vacancy's energy was 0.3 eV from the measured one on average and up to 1.1 eV off; no alloy or metallic compound was checked, and of magnetic compounds only two oxides, whose O vacancies were 0.3 and 0.9 eV too high."}, "notes": ["It is in a ferromagnetic supercell of 72 atoms that repeats every 9.6 Å.", "In the compound the chemical potential of Nb is at most its element's, and wherever it is lower, the vacancy costs less by as much.", "The remaining notes are on the crystal's structure and ground state.", "Without a U, r²SCAN can turn an insulating oxide or halide with moments into a metal.", "r²SCAN can give a metal moments that are too large, or that the real one lacks, and can choose the wrong order."], "caution": "The crystal's structure or ground state is in some doubt; see the notes after the results.", "values": {"formation_energy_with_its_atom_put_in_its_element_eV": 8.36, "the_same_with_no_atom_moved_eV": 12.12, "element_as": "bcc Nb (space group Im-3m)", "change_of_net_moment_muB": -3.0}, "structure": {"cell": {"a": 6.793, "c": 5.811}, "sites": [["Ru", "4a", 0, 0, 0], ["Nb", "4a", 0, 0, 0.4724], ["O", "8b", 0, 0.2008, 0.7389], ["O", "8b", 0, 0.2126, 0.2523]], "relaxed_in": "r²SCAN", "starting_structure": "a calculated one from the Alexandria database"}, "ground_state": {"method": "r²SCAN", "program": "dft", "energy_above_hull_meV_per_atom": 18, "magnetic_order": "ferromagnetic"}, "notes_on_the_results": {"notes": ["Relaxing moves the nearest atoms: 6 O by 0.18 Å outwards on average.", "A learned potential (PET-OMat) gave DFT its first guess, and found no other low minimum by pushing the atoms around this vacancy.", "The remaining notes are on the crystal's structure and ground state.", "The ground state leaves out spin–orbit coupling, which is strong on Ru, and can change or remove the moments, and with them the order and any gap."]}, "run_times": {"this_property": ["The learned potential PET-OMat, relaxations of a supercell with a vacancy (71 atoms, 1 defect position): 95 s on 16 vCPUs (AMD EPYC).", "r²SCAN relaxation in a fixed cell, 2 runs (3×3×3 k-mesh, spin-polarised): 94 s (72 atoms, 6 steps) and 2.5 min (71 atoms, 9 steps) on 16 vCPUs (AMD EPYC).", "r²SCAN single point, 2 runs (12 atoms, spin-polarised): 19 s (162 k-points) and 51 s (1,080 k-points) on 4 vCPUs.", "r²SCAN single point, 2 runs (71 atoms, spin-polarised): 92 s (3×3×3 k-mesh) and 5.3 min (180 k-points) on 16 vCPUs (AMD EPYC).", "Together these used 3.4 vCPU-hours.", "Its runs, timed or not, include those on the perfect crystal, but not any shared ones behind its element's energy."]}}